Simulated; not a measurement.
{"formula": "In5BrCl4", "space_group": "I4/m", "property": "effective masses", "method": {"name": "r²SCAN+rVV10 without spin–orbit coupling or phonons, as the bare bands' conductivity masses, averaged over each edge's carriers at 300 K", "program": "The DFT code and BoltzTraP2 26.3.1", "known_error": "In our tests against HSE06 with spin–orbit coupling, r²SCAN's mean masses were 8% off for the electrons of 12 semiconductors and 13% off for the holes of nine, which were mostly too light."}, "notes": ["A carrier's mass is the harmonic mean over directions.", "The distance to the next band is the least at one k-point, among the states within 0.1 eV of the edge.", "Spin–orbit coupling on its heavy atoms can change the masses markedly.", "Coordinates of k are in the reciprocal axes of the conventional cell.", "The remaining notes are on the crystal's structure and ground state.", "The gap of a halide in r²SCAN+rVV10 is typically 25 to 35% too narrow, by our tests."], "values": {"electron_mass_mₑ": 0.46, "electron_masses_by_direction_mₑ": {"in the ab plane": 0.35, "along c": 1.2}, "electron_density_of_states_mass_mₑ": 1.4, "effective_density_of_conduction_states_at_300_K_per_cm3": 4.1e+19, "conduction_bottom_at": "zone-boundary point k = (0.5, 0, 0.5)", "distance_to_the_next_conduction_band_eV": 0.66, "hole_mass_mₑ": 0.53, "hole_masses_by_direction_mₑ": {"in the ab plane": 2.4, "along c": 0.21}, "hole_density_of_states_mass_mₑ": 2.1, "effective_density_of_valence_states_at_300_K_per_cm3": 7.5e+19, "valence_top_at": "zone-boundary point k = (0.5, 0, 0.5)", "distance_to_the_next_valence_band_eV": 0.88}, "structure": {"cell": {"a": 10.121, "c": 6.221}, "sites": [["In", "2a", 0, 0, 0], ["In", "8h", 0.1807, 0.4014, 0], ["Br", "2b", 0, 0, 0.5], ["Cl", "8h", 0.1381, 0.7276, 0]], "relaxed_in": "r²SCAN+rVV10", "starting_structure": "a calculated one from the Alexandria database"}, "ground_state": {"method": "r²SCAN+rVV10", "program": "dft", "energy_above_hull_meV_per_atom": 85, "magnetic_order": "none"}, "run_times": {"this_property": ["r²SCAN+rVV10 single point with band energies (10 atoms, 32 k-points, bands at 28 k-points): 12 s on 4 vCPUs (Intel Xeon).", "r²SCAN+rVV10 single point with band energies, 5 runs (10 atoms, 32 k-points): from 4 s (bands at 150 k-points) to 17 s (bands at 320 k-points) on 16 vCPUs, summing to 58 s.", "BoltzTraP2, band interpolation and Boltzmann transport (10 atoms, 3 bands, 669 irreducible k-points): 12 s on 4 vCPUs (Intel Xeon).", "Together these used 17 vCPU-minutes."]}}